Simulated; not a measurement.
{"formula": "Y4Rh7Sn6", "space_group": "Im-3m", "property": "Mössbauer parameters", "of": {"nucleus": "119Sn"}, "method": {"name": "r²SCAN", "program": "dft", "known_error": "In our tests its isomer shifts missed 27 measured ones by 0.12 mm/s on average, and its splittings were typically a quarter off, and too large for tin(II)."}, "notes": ["The parameters are for atoms at rest. Velocities are for the γ ray of 23.87 keV. The splitting has the sign of eQVzz, for the excited level's tabulated quadrupole moment Q of −132 mb (Stone, IAEA, INDC(NDS)-0833, 2021).", "The isomer shift is against CaSnO₃ or SnO₂, from the density at the nucleus by a straight line that is fitted to the measured shifts of 27 sites. How well it ranks similar crystals hasn't been tested.", "Spin–orbit coupling is left out, which can move the gradients at and beside Sn. In our tests it moved some heavy elements' by next to nothing, and Bi's in Bi₂Se₃ by over half."], "structure": {"cell": {"a": 8.736}, "sites": [["Y", "8c", 0.25, 0.25, 0.25], ["Rh", "2a", 0, 0, 0], ["Rh", "12d", 0.25, 0, 0.5], ["Sn", "12e", 0.3176, 0, 0]], "relaxed_in": "r²SCAN", "starting_structure": "a guess, made by putting other elements into another crystal's structure, and relaxing or resizing it with learned potentials"}, "values": {"sites": {"Sn": {"isomer_shift_mm_per_s": 1.66, "quadrupole_splitting_mm_per_s": -0.39, "Vzz_1e21_V_per_m2": 4.73, "asymmetry": 0, "Vzz_axis": "along ⟨100⟩ (towards a neighbouring Rh)"}}}, "ground_state": {"method": "r²SCAN", "program": "dft", "energy_above_hull_meV_per_atom": 0, "magnetic_order": "none"}, "notes_on_the_results": {"notes": ["By Löwdin's projections, Sn's valence shell holds 1.32 s and 2.90 p electrons, of which the p orbital along the axis of Vzz holds 0.91 electrons, and the two across it 0.99 each on average. These counts move charge from anions to cations, so they compare only between sites with like neighbours, and to about 0.03 electron. In our tests an imbalance of under 0.2 electron followed the gradient poorly. In a few test crystals an s electron was worth about +3.6 mm/s of shift, and a p electron −0.4."]}, "run_times": {"this_property": ["r²SCAN single point with electric field gradients (17 atoms, 9×9×9 k-mesh): 12 s on 16 vCPUs (AMD EPYC).", "r²SCAN single point with electric field gradients (17 atoms, 7×7×7 k-mesh): 21 s on 4 vCPUs (AMD EPYC).", "r²SCAN single point (17 atoms, 7×7×7 k-mesh): 30 s on 4 vCPUs (AMD EPYC).", "Together these used 6.6 vCPU-minutes."]}}